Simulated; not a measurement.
{"step": "AlFI2* → AlI2* + F*", "face": "D0₂₃-ZrAl₃(110)", "about": "Part of a network of reactions for the thermal atomic layer deposition of ZrAl3 on itself. The slab was cut from the crystal at rev-vdW-DF2's lattice (a = 4.007, c = 17.296 Å), and is 8.6 Å thick, with its lowest 57% of atoms held and Al outermost. In rev-vdW-DF2 it had the lowest surface energy of 26 endings of 5 low-index faces that aren't polar, each in its smallest cell, at chemical potentials midway between those of the film's equilibria with its two neighbouring solids. In rev-vdW-DF2's tests of this slab with Cl, CO and an adatom, a finer k-mesh than the energies' moved an energy of adsorption by up to 0.03 eV (1.9%), a wider cell (where the site was the same) by 0.01 eV (0.7%), and more held layers by 0.05 eV (3.6%), where the percentages are of those energies' mean size. The film is taken to be this form of the crystal, though it may grow in another, or be amorphous.", "method": "Plane-wave PAW DFT in our DFT code. rev-vdW-DF2 made the structures and vibrations, from starts that learned potentials proposed, and r²SCAN+rVV10, optB88-vdW and RPBE are single points on those structures. optB88-vdW is close kin to rev-vdW-DF2, so their agreement shows little, and RPBE has no dispersion, so it binds large fragments too weakly. A star marks what is adsorbed. Each fragment is alone in its cell on a clean face, where a film that grows is crowded and rough. Energies are electronic, with no zero-point energy unless they say so. The slab is Al66Zr18, with its lowest 48 atoms held, in a cell of 1.47 nm² by 25 Å, with a dipole correction. Its k-mesh is 2×2 shifted for structures and 3×3 shifted for energies, which are extrapolated from a Gaussian smearing of 0.2 eV. Each energy had a search for lower electronic states. rev-vdW-DF2's also tested for a magnet, and the other methods have spin only where it found one. Wavenumbers are with the slab held still, so by the reduced mass the stretch of a bond to one of its atoms is too low, by up to about half where that atom is much the lighter. Reactants and products are each at their lowest found, and apart, from runs that aren't among those timed here. Free molecules and solids were relaxed in rev-vdW-DF2 too, in cells and meshes of their own, and each method has one cutoff for them and the slab. Atoms count as bonded within 1.22 times the sum of their covalent radii plus 0.1 Å, and hollows of different stacking aren't told apart.", "search": "The learned potential PET-MAD began 18 scans and 40 guesses with the bonds half made, and refined the lowest, which it also tried at 24 other places. Another learned potential climbed from 32 copies of the lowest tops. DFT tried 2 of the lowest paths, and a lower one may exist. Moves between sites and conformers are taken to be faster than the step. One calculator jumped between all these structures, which is the likely cause of any warning on its trajectory's energy.", "known_errors": ["Against 15 barriers of small molecules on Ru, Rh, Ir and NiAl, derived from measurements (three are those of functionals that match molecular beams, one of them RPBE), the mean absolute error was 0.41 eV (46% of the mean size) in rev-vdW-DF2, 0.50 (55%) in r²SCAN+rVV10, 0.35 (39%) in optB88-vdW and 0.16 (18%) in RPBE. On average rev-vdW-DF2 put the 7 from the gas 0.56 eV (77%) too low, the 5 splittings on the surface 0.29 eV (31%) too low and the 3 recombinations 0.28 eV (22%) too high. In rev-vdW-DF2, 29 differences between them of over 0.2 eV (0.87 on average) were 58% off, and 86% had the right sign. So rev-vdW-DF2 missed our pass mark (0.2 eV and 25%, with differences under 50% off and 85% right in sign). RPBE met it. Trends between faces are barely tested. No measured case had a halogen, a precursor or a large ligand, or was on Mo or a silicide.", "In all 26 whole reactions that were checked against tabulated enthalpies (of metal halides, carbonyls and RuO₄), all four methods put the way from the gaseous precursor to the film too far uphill, by a mean 1.6 to 1.9 eV a molecule (47% to 57% of the mean size). Their spread doesn't show this error, and how it's shared among the steps is unknown.", "A random 162 steps were searched again on PET-MAD alone, about three times as hard and from another seed. In rev-vdW-DF2 its top was over 0.1 eV lower (about 14% of a typical barrier) in 24, and that much higher in 11. Only 10 of the lower ones were converged saddles that lead to the products, and those were at most 0.5 eV lower.", "As a test of the program alone, VASP made r²SCAN+rVV10 single points on the same structures for 1099 steps of smaller fragments without spin. Its barriers differed from our DFT code's by a mean 0.004 eV (0.6% of their mean size), and by at most 0.03."], "outcome": "The top is a saddle that was converged on DFT's forces, with a negative curvature along its mode. DFT relaxations from its two sides gave the structures before and after it. Those could stop at 0.05 eV/Å, so either may be a shelf and no true minimum.", "top_above_the_reactants_eV": {"rev-vdW-DF2": 0.45, "r²SCAN+rVV10": 0.54, "optB88-vdW": 0.47, "RPBE": 0.39, "range": "0.15 eV, 32% of their mean size (0.09 eV without RPBE)"}, "top_above_the_free_molecule_eV": {"rev-vdW-DF2": -2.17, "r²SCAN+rVV10": -2.24, "optB88-vdW": -2.14, "RPBE": -1.34, "range": "0.90 eV, 46% of their mean size (0.10 eV without RPBE)", "signs": "agree"}, "reaction_energy_eV": {"rev-vdW-DF2": 0.19, "r²SCAN+rVV10": 0.24, "optB88-vdW": 0.23, "RPBE": 0.15, "range": "0.09 eV, 44% of their mean size (0.05 eV without RPBE)", "signs": "agree"}, "rates": {"about": "By transition-state theory, at kT/h over the highest in free energy of the top and the two sides, with no tunnelling, diffusion or count of equivalent paths. Where two fragments meet, a constant is per site, and is to be multiplied by both coverages. The adsorbate's atoms vibrate harmonically on a rigid slab, with imaginary modes and those under 50 cm⁻¹ raised to that, which understates the entropy of what is loosely bound.", "°C": [200, 300, 400], "forward": {"rev-vdW-DF2_zero_point_change_to_the_top_eV": -0.02, "rev-vdW-DF2_prefactor_over_the_top_at_300_°C_per_s": "8.9e+12", "log10_rate_constant_per_s": {"rev-vdW-DF2": [8.3, 9.1, 9.7], "r²SCAN+rVV10": [7.3, 8.3, 9.0], "optB88-vdW": [8.2, 9.0, 9.6], "RPBE": [8.9, 9.7, 10.2], "range": [1.6, 1.4, 1.2], "range_without_RPBE": [1.0, 0.8, 0.7]}}, "backward": {"rev-vdW-DF2_zero_point_change_to_the_top_eV": -0.01, "rev-vdW-DF2_prefactor_over_the_top_at_300_°C_per_s": "4.5e+12", "log10_rate_constant_per_s": {"rev-vdW-DF2": [9.9, 10.4, 10.7], "r²SCAN+rVV10": [9.5, 10.0, 10.4], "optB88-vdW": [10.2, 10.6, 10.9], "RPBE": [10.2, 10.6, 10.9], "range": [0.7, 0.6, 0.5], "range_without_RPBE": [0.7, 0.6, 0.5]}}, "from_the_gas": {"about": "Of an ideal gas that is trapped at every collision, and then either leaves or takes this step, on 15 sites a nm².", "collisions_per_site_and_s_at_10_Pa": [4700.0, 4200.0, 3900.0], "log10_chance_per_collision": {"rev-vdW-DF2": [0.0, 0.0, 0.0], "r²SCAN+rVV10": [0.0, 0.0, 0.0], "optB88-vdW": [0.0, 0.0, 0.0], "RPBE": [0.0, 0.0, 0.0], "range": [0.0, 0.0, 0.0], "range_without_RPBE": [0.0, 0.0, 0.0]}}}, "in_rev-vdW-DF2": {"apart": {"AlFI2*": "Al to 3 Al and 1 Zr; F to 1 Al; I to 1 Al (×2)", "AlI2*": "Al to 4 Al and 1 Zr; I to 1 Al (×2)", "F*": "F to 2 Al"}, "along_the_path": {"before": {"eV_against_the_top_on_the_structures_mesh": -0.39, "parting_Al1–F2_Å": 1.87, "bonded": "Al to 3 Al and 1 Zr; F to 1 Al; I to 1 Al (×2)"}, "top": {"eV_against_the_top_on_the_structures_mesh": 0.0, "parting_Al1–F2_Å": 3.25, "bonded": "Al to 4 Al and 1 Zr; F to 1 Al; I to 1 Al (×2)"}, "after": {"eV_against_the_top_on_the_structures_mesh": -0.25, "parting_Al1–F2_Å": 3.78, "bonded": "Al to 4 Al and 1 Zr; F to 2 Al; I to 1 Al (×2)"}}, "at_the_top": {"bonds_to_the_slab_Å": {"Al1–Zr(s)": [2.7], "Al1–Al(s)": [2.85, 2.93, 3.0, 3.0], "F2–Al(s)": [1.73], "I3–Al(s)": [2.94], "I4–Al(s)": [2.96]}, "own_bonds_Å": {"Al1–I3": 2.66, "Al1–I4": 2.64}, "bader_charge_e": -1.57, "bader_charges_e": {"Al1": 0.73, "F2": -0.91, "I3": -0.69, "I4": -0.7}, "work_function_eV": {"clean": 4.21, "with_it": 4.49}, "d_band_centre_of_the_bonded_atoms_when_clean_eV": 1.24, "largest_move_of_a_slab_atom_Å": 0.17, "wavenumbers_cm-1": "70i 25 28 34 61 69 97 109 143 285 314 512", "structure_Å": "Al1 0.00 0.00 1.21; F2 -0.01 -3.22 1.65; I3 2.09 -0.03 2.85; I4 -2.17 0.16 2.71; Zr(s) 0.05 -0.28 -1.47; Al(s) 2.58 -0.75 0.04; Al(s) 0.62 -2.73 0.12; Al(s) -2.63 0.24 -0.21; Al(s) -0.54 2.36 -0.31"}}, "notes": ["No barrier was sought between the gas and its adsorbed state."], "run_times": ["a search for a fragment's poses with the learned potential PET-MAD (88 atoms): 596 s on 16 vCPUs (AMD EPYC).", "a search for a step's saddles with the learned potential PET-MAD (88 atoms): 366 s on 16 vCPUs (AMD EPYC).", "rev-vdW-DF2 search for a saddle and its ends in our DFT code, with the learned potential PET-MAD choosing the steps (88 atoms): 493 s on 16 vCPUs (Intel Xeon).", "rev-vdW-DF2 relaxation of a slab in our DFT code (84 atoms): 34 s on 16 vCPUs (Intel Xeon).", "rev-vdW-DF2 single point on a slab in our DFT code, with a search for lower electronic states, 3 runs (84 to 88 atoms): 63 to 272 s each on 16 vCPUs (AMD EPYC, Intel Xeon).", "r²SCAN+rVV10 single point on a slab in our DFT code, with a search for lower electronic states, 2 runs (84 to 88 atoms): 98 to 99 s each on 16 vCPUs (AMD EPYC).", "optB88-vdW single point on a slab in our DFT code, with a search for lower electronic states, 2 runs (84 to 88 atoms): 56 to 87 s each on 16 vCPUs (AMD EPYC, Intel Xeon).", "RPBE single point on a slab in our DFT code, with a search for lower electronic states, 2 runs (84 to 88 atoms): 31 to 65 s each on 16 vCPUs (AMD EPYC).", "searches for saddles and their ends with a learned potential, and not DFT (88 atoms): 27 s on one shared H100.", "rev-vdW-DF2 force constants of an adsorbate by finite differences in our DFT code (88 atoms): 476 s on 16 vCPUs (Intel Xeon)."]}